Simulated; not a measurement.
{"formula": "MnAg3Zn12", "space_group": "P4/mmm", "property": "relaxed structure and formation energy", "method": {"name": "r²SCAN", "program": "dft", "known_error": "On magnetic metals in our tests, it missed measured formation enthalpies by 0.08 eV per atom and volumes by 2% on average. Its competing phases and elements may have used any of our builds. Put on one zero, their energies agreed within 0.13 meV per atom in nine of ten, but about one magnetic run in fifty ended in another state."}, "notes": ["A learned potential took the relaxation's first steps, and DFT finished it. No distortion of lower symmetry was looked for, except any that an order of spins or orbitals brings, so the crystal may be unstable against one.", "The hull is built from a list of measured and predicted phases of these elements, in the same method. Most of those were relaxed by a learned potential and then loosely by DFT, which in a few left the potential's cell as it was.", "In our tests the cohesive energies of 22 transition metals missed by 0.4 eV per atom on average, and a compound carries its elements' errors in proportion.", "The states at the Fermi level are averaged over about 0.1 eV.", "A label such as Ag1 counts that element's sites, in the structure's order.", "The formation energy is relative to antiferromagnetic δ-Mn (lower in r²SCAN than its usual form), fcc Ag and hcp Zn.", "Our list of phases has no other structure of this formula, so none was compared.", "r²SCAN can give a metal moments that are too large, or that the real one lacks, and can choose the wrong order."], "structure": {"cell": {"a": 3.892, "c": 15.38}, "sites": [["Mn", "1a", 0, 0, 0], ["Ag", "1b", 0, 0, 0.5], ["Ag", "2g", 0, 0, 0.2456], ["Zn", "1c", 0.5, 0.5, 0], ["Zn", "1d", 0.5, 0.5, 0.5], ["Zn", "2h", 0.5, 0.5, 0.2488], ["Zn", "4i", 0, 0.5, 0.1198], ["Zn", "4i", 0, 0.5, 0.3732]], "relaxed_in": "r²SCAN", "before_relaxation": {"source": "a calculated one from the Alexandria database", "space_group": "P4/mmm", "cell": {"a": 3.929, "c": 15.703}, "sites": [["Mn", "1a", 0, 0, 0], ["Ag", "1b", 0, 0, 0.5], ["Ag", "2g", 0, 0, 0.2426], ["Zn", "1c", 0.5, 0.5, 0], ["Zn", "1d", 0.5, 0.5, 0.5], ["Zn", "2h", 0.5, 0.5, 0.2479], ["Zn", "4i", 0, 0.5, 0.1163], ["Zn", "4i", 0, 0.5, 0.3717]]}}, "values": {"formation_energy_eV_per_atom": -0.022, "energy_above_hull_meV_per_atom": 33, "cohesive_energy_eV_per_atom": 1.87, "band_gap_eV": 0.0, "states_at_fermi_level_per_eV_per_atom": 0.27, "unenhanced_sommerfeld_coefficient_mJ_per_K2_per_mol_of_atoms": 0.63, "density_g_per_cm3": 8.29, "volume_Å3_per_atom": 14.56, "magnetic_order": "antiferromagnetic", "kind_of_order_is_decided_in_this_method": true, "net_moment_μB_per_formula_unit": 0.0, "dimensions_of_bonding": 3, "is_polar": false, "nearest_neighbours_Å": {"Mn–Zn": 2.68, "Zn–Zn": 2.68, "Ag–Zn": 2.74}, "neighbours": {"Mn": "12 Zn (8 at 2.68 and 4 at 2.75 Å) [cuboctahedron]", "Ag1 and Ag2": "12 Zn at 2.74 to 2.76 Å [cuboctahedron]", "Zn1": "8 Zn at 2.68 Å and 4 Mn at 2.75 Å [cuboctahedron]", "Zn2, Zn3 and Zn5": "4 Ag at 2.75 to 2.76 Å and 8 Zn at 2.73 to 2.78 Å [cuboctahedron]", "Zn4": "2 Mn at 2.68 Å, 8 Zn (2 at 2.68, 4 at 2.75 and 2 at 2.78 Å) and 2 Ag at 2.74 Å [cuboctahedron]"}, "shortest_distances_of_other_pairs_Å": {"Mn–Ag": 3.78, "Mn–Mn": 3.89, "Ag–Ag": 3.89}, "lowest_mixture_of_other_formulas": [{"formula": "AgZn2", "space_group": "Fd-3m", "share_of_atoms": 0.375, "formation_energy_eV_per_atom": -0.048, "structure_is_by_analogy": true}, {"formula": "AgZn5", "space_group": "P-62m", "share_of_atoms": 0.375, "formation_energy_eV_per_atom": -0.032, "structure_is_from": "OQMD"}, {"formula": "MnZn3", "space_group": "Pm-3m", "share_of_atoms": 0.25, "formation_energy_eV_per_atom": -0.101, "structure_is_from": "the Materials Project"}], "energy_above_that_mixture_meV_per_atom": 33}, "run_times": {"relaxation_and_ground_state": ["The learned potential PET-OMat, first guess at the structure, which DFT may not use (16 atoms): 13 s on 4 vCPUs (AMD EPYC).", "r²SCAN single point, 3 runs (16 atoms, spin-polarised): from 13 s (32 k-points) to 39 s (200 k-points, light settings) on 4 vCPUs, summing to 88 s.", "r²SCAN single point, 10 runs (spin-polarised): from 10 s (16 atoms, 243 k-points, light settings) to 78 s (32 atoms, 576 k-points) on 16 vCPUs (AMD EPYC), summing to 4.5 min.", "r²SCAN relaxation, 4 runs (spin-polarised): from 41 s (16 atoms, 196 k-points, 8 steps) to 2.6 min (32 atoms, 576 k-points, 8 steps) on 16 vCPUs, summing to 5.2 min.", "r²SCAN single point with band energies (32 atoms, 576 k-points, bands at 77 k-points, spin-polarised): 1.8 min on 16 vCPUs (AMD EPYC).", "Together these used 3.2 vCPU-hours."]}}